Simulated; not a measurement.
{"formula": "Y2Au3Ga6", "space_group": "P-62m", "property": "plasma frequency and Fermi velocity", "method": {"name": "r²SCAN", "program": "The DFT code and BoltzTraP2 26.3.1", "known_error": "In our tests on 28 metals, its plasma frequencies missed the measured ones by 13% in the median and were mostly too high, most of all in the magnets Fe and FeSn, at 1.7 and 2.6 times the measured."}, "notes": ["BoltzTraP2 interpolated the bands from 228 irreducible k-points. The sums over the Fermi surface are at 300 K, without spin–orbit coupling. The plasma frequency is Drude's, unscreened. All electrons are taken to have one mean free path λ, which isn't calculated. Correlations that make electrons heavier are left out."], "structure": {"cell": {"a": 7.691, "c": 4.215}, "sites": [["Y", "2c", "1/3", "2/3", 0], ["Au", "3g", 0.3724, 0, 0.5], ["Ga", "3f", 0.1909, 0, 0], ["Ga", "3g", 0.6961, 0, 0.5]], "relaxed_in": "r²SCAN", "starting_structure": "a calculated one from the Alexandria database"}, "values": {"plasma_frequency_eV": 3.77, "rms_fermi_velocity_1e5_m_per_s": 5.42, "resistivity_times_mean_free_path_1e-16_ohm_m2": 20.8, "lowest_plasma_frequency_eV": 3.25, "highest_plasma_frequency_eV": 4.65, "resistivity_times_mean_free_path_along_best_axis_1e-16_ohm_m2": 12.3, "resistivity_times_mean_free_path_along_worst_axis_1e-16_ohm_m2": 31.6}, "ground_state": {"method": "r²SCAN", "program": "dft", "energy_above_hull_meV_per_atom": 20, "magnetic_order": "none"}, "notes_on_the_results": {"notes": ["The plasma frequency is 3.25 eV in the ab plane and 4.65 along c, with a root mean square of 3.77. On their own k-mesh, these sums have 0.36 states per eV and atom at the Fermi level.", "The resistivity times λ is 31.6 × 10⁻¹⁶ Ω m² in the ab plane and 12.3 along c, with a harmonic mean of 20.8."]}, "run_times": {"this_property": ["r²SCAN single point with band energies (11 atoms, 250 k-points, bands at 42 k-points): 23 s on 4 vCPUs (AMD EPYC).", "r²SCAN single point with band energies, 4 runs (11 atoms, 250 k-points): from 13 s (bands at 108 k-points) to 35 s (bands at 320 k-points) on 16 vCPUs (AMD EPYC), summing to 1.7 min.", "BoltzTraP2, band interpolation and Boltzmann transport, 3 runs (11 atoms, 6 bands): from 7 s (228 irreducible k-points) to 9 s (42 irreducible k-points) on 4 vCPUs (Intel Xeon), summing to 24 s.", "Together these used 30 vCPU-minutes."]}}